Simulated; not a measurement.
{"formula": "Hf2Rh", "space_group": "I4/mmm", "property": "electric field gradients and quadrupole couplings", "method": {"name": "r²SCAN", "program": "dft", "known_error": "In our tests on 74 crystals, 83 quadrupole couplings of various elements lay typically 10% from the measured ones, and within 25% four times in five, though small ones can be far off."}, "notes": ["The gradients are for atoms at rest. Vzz is the tensor's principal value of largest size. A coupling is the size of eQVzz/h, for the isotope's tabulated quadrupole moment Q (Stone, IAEA, INDC(NDS)-0833, 2021).", "Spin–orbit coupling is left out, which can move the gradients at and beside Hf. In our tests it moved some heavy elements' by next to nothing, and Bi's in Bi₂Se₃ by over half."], "caution": "Some of these results are doubtful; see the notes after them.", "values": {"sites": {"Hf": {"Vzz_1e21_V_per_m2": 8.05, "asymmetry": 0.0, "Vzz_axis": "along c", "isotope": "177Hf", "quadrupole_coupling_size_MHz": 656, "highest_NQR_line_MHz": 140}, "Rh": {"Vzz_1e21_V_per_m2": -1.57, "asymmetry": 0.0}}}, "structure": {"cell": {"a": 3.246, "c": 10.58}, "sites": [["Hf", "4e", 0, 0, 0.3445], ["Rh", "2a", 0, 0, 0]], "relaxed_in": "r²SCAN", "starting_structure": "a calculated one from the Alexandria database"}, "ground_state": {"method": "r²SCAN", "program": "dft", "energy_above_hull_meV_per_atom": 0, "magnetic_order": "none"}, "notes_on_the_results": {"notes": ["At Rh, a coarser mesh of k-points may change the gradient by up to a quarter, or by 0.04 × 10²¹ V/m² where it is small."]}, "run_times": {"this_property": ["r²SCAN single point with electric field gradients (3 atoms, 18,432 k-points): 20 s on 16 vCPUs (AMD EPYC).", "r²SCAN single point with electric field gradients (3 atoms, 7,776 k-points): 29 s on 4 vCPUs (AMD EPYC).", "Together these used 7.3 vCPU-minutes."]}}